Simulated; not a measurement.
{"title": "HF breaking the last Ge–Si back bond of (*Si)GeH₂Cl, on Si(111), with one H on each top Si atom", "sort": "cleavage of the last back bond", "process": "chemical etching, by neutral molecules or atoms in a vacuum, with no ions, light or solvent", "equation": "(*Si)GeH₂Cl + HF(g) → *SiH + GeH₂ClF(g)", "notation": "A star marks an atom that is bound to the rest of the solid, a dot a dangling bond, and (g) one molecule or atom in the gas.", "surface": "Si(111), with one H on each top Si atom. In place of one H, a further Ge atom with H, H and Cl was bound to the surface.", "molecules": ["HF, hydrogen fluoride"], "series": [{"series": "A molecule breaks one of a surface atom's bonds (the proton's relay: none; the surface: Si(111), with one H on each top Si atom; the site: 1; the bond: to *Si (a back bond); the atom's end groups: H₂Cl; the atom's bonds to the solid: 1; the added atom: Ge)", "what_changes": "the etchant", "here": "HF"}, {"series": "A molecule breaks one of a surface atom's bonds (the etchant: HF; the surface: Si(111), with one H on each top Si atom; the site: 1; the bond: to *Si (a back bond); the atom's end groups: H₂Cl; the atom's bonds to the solid: 1; the added atom: Ge)", "what_changes": "the proton's relay", "here": "none"}, {"series": "A molecule breaks one of a surface atom's bonds (the etchant: HF; the proton's relay: none; the surface: Si(111), with one H on each top Si atom; the site: 1; the bond: to *Si (a back bond); the atom's bonds to the solid: 1; the added atom: Ge)", "what_changes": "the atom's end groups", "here": "H₂Cl"}], "method": {"slab": "The slab was cut from the bulk crystal, with 3 bilayers and an H-capped back. The lowest bilayer and its H are held. For this record DFT relaxed all but the 27 held atoms of the slab's 75 (GeSi₅₄H₁₉Cl), in a periodic cell of 11.53 by 11.53 Å at 120° (1.15 nm²) that is 27.5 Å high. The cell's sides and the held atoms' places were set beforehand, with our DFT code, another plane-wave PAW code.", "dft": "Plane-wave PAW DFT in VASP 6.6.1, with a cutoff of 500 eV, a 2×2 mesh of k-points shifted from Γ by 0.5 and 0.5 of a step, Gaussian smearing of 0.01 eV and a dipole correction. Each gas is one molecule in a box, at the same cutoff. The PAW datasets are VASP's Cl_h, F_GW_new, Ge_d, H_GW and Si, whose projectors are applied in real space on slabs. Structures were converged on r²SCAN+rVV10's own forces, to 0.03 eV/Å unless a doubt says otherwise, by our optimiser, in which a learned potential only chooses the next point. Each energy is then a single point from a fresh start, with its total moment held at a whole number. Where a closed shell on a slab had orbitals that polarise easily, or a narrow gap, a start with opposed moments was tried too, and a triplet if that won, if the gap was narrow or, in r²SCAN+rVV10, if one atom had filled and empty levels close together. A molecule with a small gap was tried at other total moments. Other methods began from r²SCAN+rVV10's moments, and on a slab kept an open shell's total. The lowest state is given, and that search can miss a lower one. The values in HSE06-D3(BJ), rev-vdW-DF2 and RPBE are such single points on r²SCAN+rVV10's structures, and not those methods' own minima or saddles. RPBE has no dispersion term, so can put a state that dispersion binds, as it does a large adsorbed molecule, far too high. Short launches in RPBE start each run, seed its spins, and print the charges of r²SCAN+rVV10's orbitals, which they then hold still. Their energies and forces, of which VASP can warn, aren't used. HSE06's exact exchange is on VASP's coarser grid (PRECFOCK = Fast), which by an estimate puts about 1% of such cases off by 0.02 to 0.05 eV, or over 10% of a small value.", "search": "Paths were searched with the potential PET-MAD (PET-MAD-S 1.6, learned from r²SCAN without spin), with D3(BJ) added. From 1 choice of reacting atoms it relaxed 112 poses with the bonds half made, tried to climb from 18 of them to saddles, and drove the bonds from 10 other starts, and found 26 paths, repeats included. 4 of the lowest paths were then tried in DFT. The record gives one that runs downhill from the gas if there is one, and otherwise the lowest, preferring those without side reactions. Each saddle has a negative curvature in DFT, and was followed down on both sides. A lower path, or another reaction altogether, may exist. Any barrier between the gas and the path's start wasn't searched for in DFT. Beside those counts, a second search from 40 new starts, with another learned potential, offered DFT two further paths. The path that is given came from it. The lowest product was also sought by a second search, from new starts.", "clusters": "A value “on a cluster” is the slab's in HSE06-D3(BJ), plus the named method's less HSE06-D3(BJ)'s on H12ClFGeSi4, which is cut from each structure around the reacting atoms, with H on its 9 cut bonds. A gas is its own cluster. Those runs are PySCF's, all-electron and scalar-relativistic (X2C), with density fitting and no counterpoise correction. The functionals are in x2c-TZVPPall with added diffuse functions, and the VV10 and rVV10 terms are evaluated on densities that were converged without them. CCSD(T) is on restricted Hartree–Fock orbitals in x2c-TZVPPall, with a frozen core, and without the empty natural orbitals that MP2 and HSE06 hardly fill. MP2 adds those orbitals and the step to x2c-QZVPPall with diffuse functions, without extrapolating. Whatever the cluster leaves out, such as most of a molecule's binding by dispersion, stays the hybrid's. As a test of the cut, the change from r²SCAN+rVV10 to HSE06-D3(BJ) in the barrier differs by 0.02 eV between cluster and slab, or 1% of that value. In six steps of deposition, ωB97M-V's values on a cluster lay a mean 0.07 eV (6%) from its values on the whole slab in our DFT code, mostly binding more, and 0.19 eV (25%) for one adsorption.", "zero_point_terms": "They are harmonic, from the vibrations of 10 atoms at and around the reacting bonds, with all the others held. DFT's are from central differences of 0.03 Å, which soften the turning of an X–H, so that a free H₂'s or HF's reads up to about 200i cm⁻¹. "}, "known_errors": ["Where 17 saddles from the same search were set against experiments, mostly for small molecules on silicon and metals, r²SCAN+rVV10's energy from the gas was off by 0.38 eV on average (70% of their mean size), and too low in 16. Against seven measured activation energies of eliminations from silanes, halodisilanes and germanes in the gas, r²SCAN+rVV10 with zero-point terms was off by 0.18 eV on average (8%), and missed our mark on the changes between like reactions (0.28 eV off, or about 100% of their mean size). On those molecules ωB97M-V (7%) and CCSD(T) (5%) met our marks. The highest step of one atom's removal didn't predict the measured activation energies of eight whole etches of Si and SiO₂, and missed our mark. Three of those, all by halogens or their atoms, had a stage for which no path to a stable product was found, and the other five were off by 0.8 eV on average (about 80%). These checks, and any counts of repeated searches, are from calculations in our DFT code, another code. The quickest 26 of 28 steps that were searched afresh in both codes had the same sort of outcome, though in one a search found only a part of the path. Their r²SCAN+rVV10 barriers and other energies differed by a mean 0.018 eV (under 2%), and by at most 0.05 eV but for two reaction energies (0.13 and 0.28 eV), whose searches probably found different products. The other 2 weren't compared.", "In a random 44 steps with a whole barrier, a harder search from another seed moved that by a mean 0.04 eV (3%), and lowered no highest saddle by over 0.05 eV, but in two it found only a barrier 0.3 or 0.5 eV (5 or 48%) higher. Of eight with a partial or stray path, it lowered one by 1.05 eV (75% of those barriers' mean). Of 11 with no barrier, it gave a saddle in one. ", "Energies are electronic ones, extrapolated to no smearing, with no zero-point, thermal or entropy terms and no spin–orbit coupling. They hold for this slab and coverage, and the slab's size wasn't varied for this case."], "reacting_bonds": {"mechanism_searched": "The reacting Ge atom gains F, and the Si atom from which it parts gains H.", "site_and_mechanism": "directly", "bonds_to_form": ["Ge72–F76", "Si46–H77"], "bonds_to_break": ["F76–H77", "Ge72–Si46"]}, "outcome": "One saddle was found on the path.", "values": [{"quantity": "barrier", "definition": "The energy of the saddle less that of the path's start.", "eV": {"r²SCAN+rVV10": 2.01, "CCSD(T) on a cluster": 2.4, "HSE06-D3(BJ)": 2.18, "rev-vdW-DF2": 1.94, "RPBE": 1.94, "ωB97M-V on a cluster": 2.25}, "agreement": "The slab's 3 methods with dispersion span 0.24 eV, or 12% of r²SCAN+rVV10's value.", "zero_point_term_to_add_eV": {"r²SCAN+rVV10": -0.11}}, {"quantity": "saddle's energy from the gas", "definition": "The energy of the saddle less that of the reactants apart. It's negative where the saddle lies below the gas's level.", "eV": {"r²SCAN+rVV10": 1.69, "CCSD(T) on a cluster": 2.16, "HSE06-D3(BJ)": 1.89, "rev-vdW-DF2": 1.65, "RPBE": 1.82, "ωB97M-V on a cluster": 1.98}, "agreement": "The slab's 3 methods with dispersion agree on the sign, and span 0.24 eV, or 14% of r²SCAN+rVV10's value. RPBE, without dispersion, has the same sign as r²SCAN+rVV10.", "zero_point_term_to_add_eV": {"r²SCAN+rVV10": -0.06}}, {"quantity": "reverse barrier", "definition": "The energy of the saddle less that of the path's end.", "eV": {"r²SCAN+rVV10": 1.91, "CCSD(T) on a cluster": 2.3, "HSE06-D3(BJ)": 1.93, "rev-vdW-DF2": 1.8, "RPBE": 2.08, "ωB97M-V on a cluster": 2.18}, "agreement": "The slab's 3 methods with dispersion span 0.13 eV, or 7% of r²SCAN+rVV10's value.", "zero_point_term_to_add_eV": {"r²SCAN+rVV10": -0.08}}, {"quantity": "adsorption energy", "definition": "The energy of the path's start less that of the reactants apart. It's negative where the gas binds, before it reacts. Only places near the reacting sites were searched.", "eV": {"r²SCAN+rVV10": -0.32, "CCSD(T) on a cluster": -0.24, "HSE06-D3(BJ)": -0.29, "rev-vdW-DF2": -0.3, "RPBE": -0.12, "ωB97M-V on a cluster": -0.27}, "agreement": "The slab's 3 methods with dispersion agree on the sign, and span 0.03 eV, or 9% of r²SCAN+rVV10's value. RPBE, without dispersion, has the same sign as r²SCAN+rVV10.", "zero_point_term_to_add_eV": {"r²SCAN+rVV10": 0.05}}, {"quantity": "reaction energy", "definition": "The energy of the products apart less that of the reactants apart. It's negative where the step releases energy. The surface after was relaxed from this path's end, and may not be in its lowest form.", "eV": {"r²SCAN+rVV10": -0.05, "CCSD(T) on a cluster": 0.08, "HSE06-D3(BJ)": 0.22, "rev-vdW-DF2": 0.02, "RPBE": -0.35, "ωB97M-V on a cluster": 0.02}, "agreement": "The slab's 3 methods with dispersion disagree on the sign, and span 0.27 eV. RPBE, without dispersion, has the same sign as r²SCAN+rVV10. CCSD(T) on a cluster has the opposite sign to r²SCAN+rVV10.", "zero_point_term_to_add_eV": {"r²SCAN+rVV10": 0.01}}, {"quantity": "reaction energy before anything leaves", "definition": "The energy of the path's end less that of the reactants apart.", "eV": {"r²SCAN+rVV10": -0.22, "CCSD(T) on a cluster": -0.14, "HSE06-D3(BJ)": -0.03, "rev-vdW-DF2": -0.16, "RPBE": -0.26, "ωB97M-V on a cluster": -0.2}, "agreement": "The slab's 3 methods with dispersion agree on the sign, and span 0.19 eV, or 86% of r²SCAN+rVV10's value. RPBE, without dispersion, has the same sign as r²SCAN+rVV10.", "zero_point_term_to_add_eV": {"r²SCAN+rVV10": 0.02}}, {"quantity": "desorption energy of what leaves", "definition": "The energy of the products apart less that of the path's end. It includes the surface's relaxation afterwards, and no barrier to it was searched for.", "eV": {"r²SCAN+rVV10": 0.17, "CCSD(T) on a cluster": 0.22, "HSE06-D3(BJ)": 0.25, "rev-vdW-DF2": 0.17, "RPBE": -0.09, "ωB97M-V on a cluster": 0.23}, "agreement": "The slab's 3 methods with dispersion agree on the sign, and span 0.08 eV, or 47% of r²SCAN+rVV10's value. RPBE, without dispersion, has the opposite sign to r²SCAN+rVV10.", "zero_point_term_to_add_eV": {"r²SCAN+rVV10": -0.01}}], "rate_constants": {"about": "log₁₀ of rates in s⁻¹ over one saddle at one site, by harmonic transition-state theory. Each takes its method's energies, and r²SCAN+rVV10's quantum vibrations of the atoms that the zero-point terms cover, with those under 50 cm⁻¹ raised to that. The spread is that of the methods with dispersion. It isn't the whole error, since tunnelling, other paths, anharmonic motion and the other atoms' entropy are left out. None is given where a barrier is too low for the theory, or from a molecule that the method binds by under 3kT. They haven't been checked against measurements, and aren't rates of growth or etching.", "tables": [{"of": "From the gas over the saddle. It's for a free site and an ideal gas at 1 Torr, and holds while adsorbed molecules mostly desorb again. None is given where they would mostly fill the site.", "rates": [{"celsius": 25, "log10_per_second": {"r²SCAN+rVV10": -24.5, "CCSD(T) on a cluster": -32.4, "HSE06-D3(BJ)": -28.0, "rev-vdW-DF2": -23.8, "RPBE": -26.6, "ωB97M-V on a cluster": -29.4}, "spread_in_decades": 8.6}, {"celsius": 250, "log10_per_second": {"r²SCAN+rVV10": -12.7, "CCSD(T) on a cluster": -17.3, "HSE06-D3(BJ)": -14.7, "rev-vdW-DF2": -12.3, "RPBE": -14.0, "ωB97M-V on a cluster": -15.5}, "spread_in_decades": 5.0}, {"celsius": 600, "log10_per_second": {"r²SCAN+rVV10": -6.4, "CCSD(T) on a cluster": -9.1, "HSE06-D3(BJ)": -7.6, "rev-vdW-DF2": -6.1, "RPBE": -7.1, "ωB97M-V on a cluster": -8.1}, "spread_in_decades": 3.0}]}, {"of": "From the path's start over the saddle. The molecule can desorb instead, so this doesn't rank gases by how readily they react.", "rates": [{"celsius": 25, "log10_per_second": {"r²SCAN+rVV10": -20.1, "CCSD(T) on a cluster": -26.7, "HSE06-D3(BJ)": -23.0, "rev-vdW-DF2": -19.0, "RPBE": null, "ωB97M-V on a cluster": -24.2}, "spread_in_decades": 7.7}, {"celsius": 250, "log10_per_second": {"r²SCAN+rVV10": -6.4, "CCSD(T) on a cluster": -10.1, "HSE06-D3(BJ)": -8.0, "rev-vdW-DF2": -5.8, "RPBE": null, "ωB97M-V on a cluster": -8.7}, "spread_in_decades": 4.3}, {"celsius": 600, "log10_per_second": {"r²SCAN+rVV10": 0.9, "CCSD(T) on a cluster": null, "HSE06-D3(BJ)": -0.1, "rev-vdW-DF2": 1.3, "RPBE": null, "ωB97M-V on a cluster": null}}]}, {"of": "Backwards from the path's end over the saddle. The molecule can desorb instead, so this doesn't rank gases by how readily they react.", "rates": [{"celsius": 25, "log10_per_second": {"r²SCAN+rVV10": -18.8, "CCSD(T) on a cluster": -25.4, "HSE06-D3(BJ)": -19.1, "rev-vdW-DF2": -17.0, "RPBE": null, "ωB97M-V on a cluster": -23.5}, "spread_in_decades": 8.4}, {"celsius": 250, "log10_per_second": {"r²SCAN+rVV10": -5.4, "CCSD(T) on a cluster": -9.2, "HSE06-D3(BJ)": -5.6, "rev-vdW-DF2": -4.4, "RPBE": null, "ωB97M-V on a cluster": -8.0}, "spread_in_decades": 4.8}, {"celsius": 600, "log10_per_second": {"r²SCAN+rVV10": null, "CCSD(T) on a cluster": null, "HSE06-D3(BJ)": 1.7, "rev-vdW-DF2": null, "RPBE": null, "ωB97M-V on a cluster": null}}]}]}, "notes": ["A separate search over sites and conformers found no product of this equation alone that lies more than 0.05 eV below this path's."], "states": {"about": "All of these are r²SCAN+rVV10's, unless a key names another method. An atom's number is its place in the cell, and a bonded neighbour is any atom within about 1.3 times the sum of the covalent radii, which at a saddle can be a mere contact. Energies count from the surface before the step, with any arriving gas far away. An imaginary wavenumber is from DFT's curvature along a direction that the optimiser's model gave, so its size is roughly a lower limit. Stiff vibrations are the harmonic ones above 1300 cm⁻¹, of the atoms around the reacting bonds alone. A slab's gap and edges are those of the whole thin slab at its k-points, surface states and underside included, so they aren't the material's own. Those points omit Γ, so they can overstate even the slab's gap, and serve only to compare states. Where a molecule has no bound empty level, its LUMO is a state of its box. The dipole is the whole cell's, and is positive where its positive end is on top. Bader's charges are left out where their basins were doubtful, and on a slab with covalent bonds between like atoms, where their signs can mislead. Hirshfeld's are on another scale, and are usually several times smaller. ", "in_order": [{"state": "the surface before the step", "is": "a minimum", "lengths_Å": {"Ge72–Si46": 2.38}, "stiff_vibrations_per_cm": [2113, 2131], "bonded_neighbours_Å": {"Si46": "Si37 2.35, Si45 2.35, Si43 2.35, Ge72 2.38", "Ge72": "H74 1.53, H73 1.53, Cl75 2.18, Si46 2.38"}, "hirshfeld_charges_e": {"Si46": 0.0, "Ge72": 0.23}, "gap_eV": {"r²SCAN+rVV10": 1.43, "HSE06-D3(BJ)": 1.85}, "band_edges_from_the_vacuum_eV": {"r²SCAN+rVV10": {"highest_filled": -5.34, "lowest_empty": -3.91}, "HSE06-D3(BJ)": {"highest_filled": -5.58, "lowest_empty": -3.72}}, "dipole_e_Å": -0.18}, {"state": "the arriving gas", "is": "a molecule of HF", "lengths_Å": {"F76–H77": 0.92}, "stiff_vibrations_per_cm": [4055], "bonded_neighbours_Å": {"F76": "H77 0.92", "H77": "F76 0.92"}, "hirshfeld_charges_e": {"F76": -0.22, "H77": 0.22}, "homo_lumo_gap_eV": {"r²SCAN+rVV10": 9.72, "HSE06-D3(BJ)": 10.73}}, {"state": "the path's start", "is": "a minimum", "energy_eV": -0.32, "lengths_Å": {"Ge72–F76": 3.76, "Si46–H77": 4.43, "F76–H77": 0.94, "Ge72–Si46": 2.38}, "stiff_vibrations_per_cm": [2120, 2142, 3681], "bonded_neighbours_Å": {"Si46": "Si43 2.35, Si45 2.35, Si37 2.35, Ge72 2.38", "Ge72": "H73 1.53, H74 1.53, Cl75 2.21, Si46 2.38", "F76": "H77 0.94", "H77": "F76 0.94"}, "hirshfeld_charges_e": {"Si46": 0.01, "Ge72": 0.24, "F76": -0.22, "H77": 0.12}, "gap_eV": {"r²SCAN+rVV10": 1.43, "HSE06-D3(BJ)": 1.85}, "dipole_e_Å": -0.23}, {"state": "the saddle", "is": "a saddle", "energy_eV": 1.69, "lengths_Å": {"Ge72–F76": 2.05, "Si46–H77": 1.9, "F76–H77": 1.1, "Ge72–Si46": 2.86}, "angles_deg": {"H77–F76–Ge72": 76, "Si46–Ge72–F76": 72, "F76–H77–Si46": 164, "Ge72–Si46–H77": 47}, "imaginary_wavenumber_per_cm": 644, "stiff_vibrations_per_cm": [1499, 2111, 2186], "bonded_neighbours_Å": {"Si46": "H77 1.90, Si45 2.35, Si43 2.35, Si37 2.35, Ge72 2.86", "Ge72": "H74 1.52, H73 1.52, F76 2.05, Cl75 2.17, Si46 2.86", "F76": "H77 1.10, Ge72 2.05", "H77": "F76 1.10, Si46 1.90"}, "hirshfeld_charges_e": {"Si46": -0.03, "Ge72": 0.37, "F76": -0.14, "H77": 0.06}, "gap_eV": {"r²SCAN+rVV10": 1.43, "HSE06-D3(BJ)": 1.85}, "dipole_e_Å": -0.28}, {"state": "the path's end", "is": "a minimum", "energy_eV": -0.22, "lengths_Å": {"Ge72–F76": 1.74, "Si46–H77": 1.49, "F76–H77": 2.61, "Ge72–Si46": 4.16}, "stiff_vibrations_per_cm": [2160, 2167, 2190], "bonded_neighbours_Å": {"Si46": "H77 1.49, Si43 2.34, Si45 2.34, Si37 2.35", "Ge72": "H73 1.52, H74 1.52, F76 1.74, Cl75 2.13", "F76": "Ge72 1.74", "H77": "Si46 1.49"}, "hirshfeld_charges_e": {"Si46": 0.06, "Ge72": 0.44, "F76": -0.24, "H77": -0.07}, "gap_eV": {"r²SCAN+rVV10": 1.43, "HSE06-D3(BJ)": 1.85}, "dipole_e_Å": -0.36}, {"state": "the surface after the step", "is": "a minimum", "lengths_Å": {"Si46–H77": 1.5}, "stiff_vibrations_per_cm": [2145], "bonded_neighbours_Å": {"Si46": "H77 1.50, Si45 2.35, Si37 2.35, Si43 2.35", "H77": "Si46 1.50"}, "hirshfeld_charges_e": {"Si46": 0.06, "H77": -0.07}, "gap_eV": {"r²SCAN+rVV10": 1.43, "HSE06-D3(BJ)": 1.85}, "band_edges_from_the_vacuum_eV": {"r²SCAN+rVV10": {"highest_filled": -5.05, "lowest_empty": -3.62}, "HSE06-D3(BJ)": {"highest_filled": -5.27, "lowest_empty": -3.42}}, "dipole_e_Å": 0.0}, {"state": "the leaving gas", "is": "a molecule of GeH₂ClF", "lengths_Å": {"Ge72–F76": 1.73}, "stiff_vibrations_per_cm": [2177, 2200], "bonded_neighbours_Å": {"Ge72": "H73 1.52, H74 1.52, F76 1.73, Cl75 2.13", "F76": "Ge72 1.73"}, "hirshfeld_charges_e": {"Ge72": 0.46, "F76": -0.25}, "homo_lumo_gap_eV": {"r²SCAN+rVV10": 6.97, "HSE06-D3(BJ)": 7.77}}]}, "structures": {"about": "Positions in Å of the reacting groups and the atoms that hold them, with the vacuum along +z. The minima and saddles are r²SCAN+rVV10's. The slab is periodic in its plane, so two bonded atoms may be printed a cell apart.", "the path's start": "Si37 5.78 5.55 13.75; Si43 1.91 5.56 13.79; Si45 3.84 2.21 13.78; Si46 3.85 4.44 14.50; Ge72 4.04 4.58 16.86; H73 5.24 3.86 17.46; H74 3.95 6.01 17.42; Cl75 2.32 3.57 17.81; F76 0.78 6.21 17.81; H77 1.16 5.36 17.89", "the saddle": "Si37 5.75 5.55 13.79; Si43 1.93 5.54 13.75; Si45 3.85 2.23 13.78; Si46 3.83 4.44 14.59; Ge72 4.79 4.41 17.28; H73 5.44 3.10 16.84; H74 5.45 5.76 17.08; Cl75 4.69 4.13 19.42; F76 2.76 4.72 17.35; H77 2.98 4.65 16.27", "the path's end": "Si37 5.77 5.55 13.77; Si43 1.92 5.55 13.76; Si45 3.85 2.21 13.76; Si46 3.84 4.44 14.51; Ge72 5.27 4.53 18.42; H73 5.58 3.20 17.75; H74 5.72 5.80 17.72; Cl75 6.02 4.51 20.41; F76 3.54 4.63 18.59; H77 3.81 4.44 16.00"}, "run_times": ["relaxations with the learned potential PET-MAD and D3(BJ) (75 atoms): 40 s on 8 vCPUs (AMD EPYC).", "search for the step's paths with the learned potential PET-MAD and D3(BJ) (77 atoms): 1,204 s on 16 vCPUs (AMD EPYC).", "starts for a second search with the learned potential PET-MAD and D3(BJ) (77 atoms): 198 s on 8 vCPUs (AMD EPYC).", "searches for saddles and their ends with a learned potential, and not DFT (77 atoms): 49 s on one shared H100.", "single points on a second search's paths with the learned potential PET-MAD and D3(BJ) (77 atoms): 62 s on 4 vCPUs (AMD EPYC).", "search for the lowest product with the learned potential PET-MAD and D3(BJ) (77 atoms): 113 s on 16 vCPUs (AMD EPYC).", "first guesses at the step's saddles with the learned potential PET-MAD and D3(BJ) (77 atoms): 280 s on 16 vCPUs (AMD EPYC).", "relaxations with a learned potential, and not DFT (72 atoms): 4 s on one shared H100.", "checks of the proposed structures with the learned potential PET-MAD and D3(BJ) (77 atoms): 27 s on 8 vCPUs (AMD EPYC).", "single points of a molecule or a capped cluster in HSE06-D3(BJ), ωB97M-V, r²SCAN+rVV10, in a triple-zeta basis, in PySCF, 7 runs (2 to 19 atoms): 10 to 289 s each on 8 vCPUs (AMD EPYC).", "CCSD(T) of a molecule or a capped cluster in a triple-zeta basis, with MP2 in a quadruple-zeta one, in PySCF, 4 runs (17 to 19 atoms): 274 to 639 s each on 16 vCPUs (AMD EPYC).", "CCSD(T) of a molecule or a capped cluster in a triple-zeta basis, with MP2 in a quadruple-zeta one, in PySCF, 3 runs (2 to 14 atoms): 10 to 58 s each on 8 vCPUs (AMD EPYC)."]}